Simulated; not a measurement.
{"formula": "Ni5P2", "space_group": "P6_3cm", "property": "surface energy and work function", "of": {"face": "(0 0 0 1)", "terminations": ["3 Ni, with Ni at 0.13 Å beneath it as cut", "3 Ni, with 2 P at 0.49 Å beneath it as cut"]}, "method": {"name": "r²SCAN on a slab", "program": "dft", "known_error": "In our r²SCAN tests, work functions were 0.2 eV too low on average and up to 0.7 (37 faces of 16 crystals), and five elements' mean surface energies within 21% of measurement; compounds' are untested."}, "notes": ["The slab has no spin, so any moment that Ni would take up at the face is left out.", "The surface stress is rough: in our test on one face of a metal, it went from 0.8 to 1.9 N/m with the mesh and the thickness.", "The cut breaks 40.8 Ni–Ni (2.40 to 2.66 Å) and 27.2 Ni–P (2.31 to 2.72 Å) bonds per nm², for the two new faces together.", "The slab's two sides differ, so its energy and stress are their means, and any pair of numbers is in the order of the terminations.", "The slab is bare and stoichiometric. A learned potential (PET-OMat) chose its cut and starting positions, from which r²SCAN relaxed it, with its middle held. A reconstruction may have been missed, and no other thickness was tried."], "caution": "Some of these results are doubtful; see the notes after them.", "values": {"mean_surface_energy_J_per_m2": 1.55, "work_function_eV": [4.48, 4.33], "mean_tensile_surface_stress_averaged_over_directions_N_per_m": 1.4, "outer_atoms_move_out_from_slab_middle_A": [{"Ni": -0.19}, {"Ni": -0.11}]}, "structure": {"cell": {"a": 6.515, "c": 12.131}, "sites": [["Ni", "2a", 0, 0, 0], ["Ni", "4b", "1/3", "2/3", 0.1385], ["Ni", "6c", 0.2332, 0, 0.1727], ["Ni", "6c", 0.3085, 0, 0.3804], ["Ni", "6c", 0.3826, 0, 0.7702], ["Ni", "6c", 0.383, 0, 0.9892], ["P", "2a", 0, 0, 0.3093], ["P", "4b", "1/3", "2/3", 0.3398], ["P", "6c", 0.3252, 0, 0.5734]], "relaxed_in": "r²SCAN", "starting_structure": "a calculated one from the Materials Project", "slab": {"atoms": 42, "thickness_A": 12.1, "surface_cell": {"a": 6.51, "b": 6.51, "gamma": 120.0}}}, "ground_state": {"method": "r²SCAN", "program": "dft", "energy_above_hull_meV_per_atom": 17, "magnetic_order": "none"}, "notes_on_the_results": {"notes": ["Relaxed in a learned potential, the crystal itself gains a little by distorting, which may have lowered this surface energy by up to 0.08 J/m².", "Another cut of this face gives 1.73 J/m², as the mean of its two sides."]}, "run_times": {"this_property": ["The learned potential PET-OMat, first guess at the structure, which DFT may not use (42 atoms): 13 s on 4 vCPUs (AMD EPYC).", "The learned potential PET-OMat, screening and relaxations of candidate slabs, 5 runs: from 2.7 min (at most 112 atoms, 1 face) to 7.5 min (at most 112 atoms, 3 faces) on 16 vCPUs, summing to 21 min.", "r²SCAN relaxation in a fixed cell, 5 runs (cell with vacuum): from 19 s (42 atoms, 36 k-points, 5 steps) to 9.0 min (84 atoms, 18 k-points, 6 steps) on 16 vCPUs, summing to 16 min.", "r²SCAN single point, 8 runs: from 20 s (42 atoms, 81 k-points, cell with vacuum) to 8.8 min (84 atoms, 36 k-points, cell with vacuum) on 16 vCPUs, summing to 35 min.", "Together these used 19 vCPU-hours.", "These runs were for 5 cuts of its faces together."]}}